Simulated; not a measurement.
{"formula": "Ba3ZnSb2O9", "space_group": "P6_3/mmc", "property": "the electronic and static permittivities, Born charges and optical vibrations at Γ", "method": {"name": "a repeat of the dielectric response, starting from the crystal as relaxed in r²SCAN", "program": "VASP 6.6.1", "run_in": "r²SCAN", "the_first_calculation_was_run_in": "r²SCAN", "as_run": ["VASP calculated the response to a field from finite fields, and the vibrations at Γ from displacements in r²SCAN, for the crystal as our DFT code relaxed it."], "by_quantity": ["birefringence: r²SCAN, of the electrons alone, at long wavelengths; in size", "refractive index: r²SCAN, of the electrons alone, at long wavelengths"], "the_first_calculation_in_general": "Perturbation theory gives the electronic permittivity and, except in most magnets, the Born charges. Where it can't take the ground state's functional, another stands in. Harmonic vibrations give the ions' part. Against measurements, r²SCAN's electronic permittivity was typically 5% off (HSE06's 2%), at worst 31% high or 66% low, and the top frequency 3%. Across 120 crystals, r²SCAN's static permittivity was typically 4% off below 20, and 21% above. Our DFT code gives the electrons' response and force constants. A repeat uses VASP. Our own scripts take slopes where runs give only forces or Berry phases, impose symmetry and sum rules, find the modes, and apply Gonze and Lee's formulas.", "caveats": ["VASP's response to a field is on a fixed k-mesh, and unlike our DFT code's has no test of its own error."]}, "notes": ["VASP calculated the response to a field from finite fields, and the vibrations at Γ from displacements in r²SCAN, for the crystal as our DFT code relaxed it.", "VASP's response to a field is on a fixed k-mesh, and unlike our DFT code's has no test of its own error. We set its finite fields up to 2.5 times as strong as those from which VASP warns of tunnelling."], "values": {"electronic_permittivity": 3.94, "static_permittivity": 19.5, "refractive_index": 1.985, "birefringence": 0.034, "lowest_optical_vibration_at_Γ_in_cm⁻¹": 42, "highest_vibration_at_Γ_without_the_longitudinal_shift_in_cm⁻¹": 765, "highest_vibration_at_Γ_with_the_longitudinal_shift_in_cm⁻¹": 765}, "structure": {"cell": {"a": 5.865, "c": 14.493}, "sites": [["Ba", "2b", 0, 0, 0.25], ["Ba", "4f", "1/3", "2/3", 0.088], ["Zn", "2a", 0, 0, 0], ["Sb", "4f", "1/3", "2/3", 0.6516], ["O", "6h", 0.5185, 0.037, 0.25], ["O", "12k", 0.1693, 0.3386, 0.5841]], "relaxed_in": "r²SCAN", "starting_structure": "a measured one from the Crystallography Open Database"}, "notes_on_the_results": {"notes": ["Electronic permittivity ε∞, with the ions held: 3.89 in the plane of a and b and 4.03 along c, with a mean of 3.94. Well below the gap and above the vibrations, the mean gives a refractive index of 1.985, and the birefringence is 0.034, with the higher index for a field along c.", "Born charges in e, as means over directions: Ba1 +2.72, Ba2 +2.80, Zn +2.81, Sb +4.14 (principal values +3.81, +3.81 and +4.79), O1 −2.12 (principal values −2.55, −2.06 and −1.76), O2 −2.17 (principal values −2.81, −1.86 and −1.85).", "Static permittivity, with the ions free and the cell held: 18.1 in the plane of a and b and 22.4 along c, with a mean of 19.5. Of the 15.6 that the ions add to the mean, 4.28 comes from the vibration at 120 cm⁻¹ (kinetic energy 54% Ba, 19% O and 19% Sb), 3.53 from that at 96 cm⁻¹ (52% Ba, 26% Sb and 20% O) and 2.34 from that at 175 cm⁻¹ (76% Zn and 17% O). The polar vibrations' mean frequency, weighted by what each adds and taken over inverse squares, is 130 cm⁻¹.", "Optical vibrations at Γ, without the longitudinal shift, run from 42 to 765 cm⁻¹, and number 87. The lowest one's kinetic energy is 60% O, 23% Sb and 18% Ba, and the highest one's 94% O. With the field that a long polar wave brings, the polar vibrations reach 730 cm⁻¹ at most, so the highest frequency is still the 765 of one that isn't polar."]}, "run_times": {"this_calculation": ["VASP, r²SCAN finite-field permittivity and Born charges with their ground state (30 atoms, 32 k-points): 2.8 h on 16 vCPUs (Intel Xeon).", "VASP, r²SCAN forces in one displaced cell for Γ phonons, 18 runs (30 atoms, 32 k-points): 5.8 to 26 min each on 16 vCPUs, summing to 3.9 h.", "Together these used 107 vCPU-hours."]}}